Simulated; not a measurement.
{"formula": "C12H13NO3RuSi", "space_group": "P-1", "property": "orbital make-up of the electronic states", "method": {"name": "r²SCAN+rVV10, with Löwdin's projections of the states", "program": "our DFT code", "known_error": "In our tests on 61 crystals, our DFT code and VASP agreed within 0.05 eV on a centre and 1 point on a share nine times in ten, but another choice of orbitals often changes a share by 10 to 60% of itself, and typically moves a centre by 0.1 eV, or by 0.3 for an early metal's d and 0.7 for a metal's p."}, "notes": ["Our DFT code projects the states on free atoms' orbitals, made orthogonal by Löwdin's method, and our own script averages over energy, so counts and shares are approximate.", "A shell's centre is the mean energy of the middle 80% of its filled states, over all its element's atoms, and its marks are the means around their 10% and 90% points. Its count includes its share of the bonds, so a formally empty shell has one too.", "Energies are from the valence-band top, and states are counted down to −12 eV. A shell may have gaps between its marks, so its centre is a mean and needn't be a level. Weight in a distant band can pull a mark far out, and the centre too.", "The shares of the highest filled and the lowest empty state are means over any states that are degenerate with them. Those within 0.3 eV can differ, since a flatter band nearby can outweigh that state.", "The rest of the states lies in shells that aren't named, such as most elements' outer s, or in no orbital, as between the atoms. Most metals' empty p shells aren't projected on, so their neighbours' counts and shares take in part of that weight.", "The remaining notes are on the crystal's structure and ground state.", "In a crystal of molecules, the gap in r²SCAN+rVV10 was typically 35 to 45% narrower than by G₀W₀ in our tests."], "caution": "Some of these results are doubtful; see the notes after them.", "structure": {"cell": {"a": 8.592, "b": 9.296, "c": 9.347, "alpha": 69.95, "beta": 81.54, "gamma": 72.56}, "sites": [["N", "2i", 0.2028, 0.1864, 0.058], ["H", "2i", 0.041, 0.2624, 0.4238], ["H", "2i", 0.1303, 0.4123, 0.4233], ["H", "2i", 0.1094, 0.1365, 0.8939], ["H", "2i", 0.0885, 0.4, 0.7016], ["H", "2i", 0.1782, 0.6033, 0.7659], ["H", "2i", 0.1957, 0.2171, 0.5498], ["H", "2i", 0.2818, 0.5294, 0.0228], ["H", "2i", 0.3954, 0.9401, 0.4597], ["H", "2i", 0.4372, 0.4608, 0.23], ["H", "2i", 0.4068, 0.7139, 0.7713], ["H", "2i", 0.4417, 0.1831, 0.7297], ["H", "2i", 0.4902, 0.6802, 0.5973], ["H", "2i", 0.4777, -0.0096, 0.878], ["Ru", "2i", 0.222, 0.9513, 0.2243], ["Si", "2i", 0.3222, 0.2293, 0.2965], ["C", "2i", 0.0047, 0.0336, 0.3009], ["C", "2i", 0.1337, 0.375, 0.8121], ["C", "2i", 0.1543, 0.2867, 0.4347], ["C", "2i", 0.1458, 0.2266, 0.9194], ["C", "2i", 0.1834, 0.4868, 0.8479], ["C", "2i", 0.2261, 0.8598, 0.0695], ["C", "2i", 0.2419, 0.445, 0.9913], ["C", "2i", 0.2473, 0.7529, 0.3724], ["C", "2i", 0.2494, 0.2951, 0.0966], ["C", "2i", 0.3902, 0.0118, 0.3401], ["C", "2i", 0.4812, 0.9378, 0.2315], ["C", "2i", 0.4808, 0.333, 0.2882], ["O", "2i", 0.1248, 0.9176, 0.6524], ["O", "2i", 0.2288, 0.7985, -0.0197], ["O", "2i", 0.2645, 0.6295, 0.4632]], "relaxed_in": "r²SCAN+rVV10", "starting_structure": "a measured one from the Crystallography Open Database"}, "values": {"filled_shells": {"N 2p": {"electrons_per_atom": 3.6, "centre_eV": -5.53, "lower_mark_eV": -10.9, "upper_mark_eV": -2.6}, "H 1s": {"electrons_per_atom": 0.6, "centre_eV": -5.56, "lower_mark_eV": -9.6, "upper_mark_eV": -3.0}, "Ru 4d": {"electrons_per_atom": 6.9, "centre_eV": -2.65, "lower_mark_eV": -7.3, "upper_mark_eV": -0.3}, "Si 3p": {"electrons_per_atom": 1.6, "centre_eV": -3.49, "lower_mark_eV": -7.9, "upper_mark_eV": -1.9}, "C 2p": {"electrons_per_atom": 2.9, "centre_eV": -4.99, "lower_mark_eV": -8.7, "upper_mark_eV": -1.8}, "O 2p": {"electrons_per_atom": 4.4, "centre_eV": -6.52, "lower_mark_eV": -9.3, "upper_mark_eV": -3.5}}, "shares_within_0.3_eV_of_the_valence_band_top_percent": {"C 2p": 41, "Ru 4d": 34, "O 2p": 7, "H 1s": 1, "Si 3p": 1, "the rest": 16}, "shares_within_0.3_eV_of_the_conduction_band_bottom_percent": {"C 2p": 67, "N 2p": 24, "Si 3p": 1, "O 2p": 1, "H 1s": 1, "Ru 4d": 1, "the rest": 6}, "shares_of_the_highest_filled_state_percent": {"C 2p": 39, "Ru 4d": 36, "O 2p": 7, "Si 3p": 1, "H 1s": 1, "the rest": 17}, "shares_of_the_lowest_empty_state_percent": {"C 2p": 65, "N 2p": 25, "Si 3p": 1, "H 1s": 1, "O 2p": 1, "the rest": 6}}, "ground_state": {"method": "r²SCAN+rVV10", "program": "our DFT code", "energy_above_hull_meV_per_atom": 320, "magnetic_order": "none"}, "notes_on_the_results": {"notes": ["What a shell has below the lowest energy that is counted, as in the 2s bands of N, O and F, is left out, so its count can be short. That limit may run through a band here, so the marks and centres of N 2p may depend on it.", "The remaining notes are on the crystal's structure and ground state.", "Its volume ends 10% smaller than in the measured structure from which it began. The calculation leaves out thermal and zero-point expansion."]}, "run_times": {"this_property": ["Our DFT code, r²SCAN+rVV10 single point with density of states (62 atoms, 3×3×3 k-mesh, 7×7×7 k-mesh for the density of states): 2.7 min on 16 vCPUs (AMD EPYC)."]}}